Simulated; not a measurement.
{"formula": "KHgIBr2", "space_group": "P2_1/m", "property": "band gap", "method": {"name": "HSE06, without phonons or spin–orbit coupling, but for the values that name the coupling", "program": "dft", "known_error": "In our tests on 150 semiconductors to which it gave 1 to 4 eV, HSE06 missed the measured gap by 0.3 eV on average, and was up to about 1 eV too narrow in ionic ones."}, "notes": ["The change that spin–orbit coupling makes to the gap is from HSE06 made self-consistent with it.", "In our tests on 16 gaps under 4 eV, HSE06 with the coupling was 0.2 eV narrower than measured on average, and it can be 1 eV narrower in an ionic crystal."], "caution": "The crystal's structure or ground state is in some doubt; see the notes after the results.", "structure": {"cell": {"a": 8.137, "b": 6.087, "c": 7.304, "beta": 80.23}, "sites": [["K", "2e", 0.3827, 0.25, 0.2098], ["Hg", "2e", 0.0427, 0.25, 0.6976], ["I", "2e", 0.3733, 0.25, 0.703], ["Br", "2e", 0.7553, 0.25, 0.9102], ["Br", "2e", 0.9753, 0.25, 0.3423]], "relaxed_in": "r²SCAN+rVV10", "starting_structure": "a calculated one from the Alexandria database"}, "values": {"band_gap_eV": 3.01, "gap_type": "direct", "valence_top_at": "Γ", "conduction_bottom_at": "Γ", "least_direct_gap_eV": 3.01, "band_gap_with_spin_orbit_eV": 2.89, "least_direct_gap_with_spin_orbit_eV": 2.89}, "ground_state": {"method": "r²SCAN+rVV10", "program": "dft", "energy_above_hull_meV_per_atom": 40, "band_gap_eV": 2.36, "band_gap_with_spin_orbit_eV": 2.26, "magnetic_order": "none"}, "notes_on_the_results": {"notes": ["The remaining notes are on the crystal's structure and ground state.", "The crystal's relaxation moved far from the starting structure."]}, "run_times": {"this_property": ["HSE06 single point with band energies (10 atoms, 36 k-points, bands at 7 k-points): 40 s on 16 vCPUs (Intel Xeon).", "HSE06 single point (10 atoms, 12 k-points): 7 s on 16 vCPUs (Intel Xeon).", "HSE06+SOC single point (10 atoms, 12 k-points): 71 s on 16 vCPUs (Intel Xeon).", "Together these used 31 vCPU-minutes."]}}